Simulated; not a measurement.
{"formula": "Ba2SrCa3Te6", "space_group": "C2/m", "property": "Bader charges", "method": {"name": "r²SCAN+rVV10, with Bader's analysis of the density", "program": "our DFT code", "known_error": "In our tests on over 100 crystals, our DFT code's and VASP's mean charges of an element differed by 0.01 e in the median, and by about 0.3 e at most, in perchlorates, where our DFT code's match a calculation with all the electrons."}, "notes": ["A Bader charge is not an oxidation state: in a salt it's usually smaller, and in an alloy it also counts how the atoms share the space.", "Our own script averages the atoms' charges, and gives any maximum of the density on a bond between two like atoms of a non-metal or metalloid to those atoms.", "The values leave out spin–orbit coupling.", "The remaining notes are on the crystal's structure and ground state.", "The gap in r²SCAN+rVV10 is typically 20 to 30% too narrow, by our tests.", "With spin–orbit coupling a gap in r²SCAN+rVV10 is usually too narrow, so it needn't be nearer the real one than the gap without."], "structure": {"cell": {"a": 20.435, "b": 4.68, "c": 9.386, "beta": 103.44}, "sites": [["Ba", "4i", 0.3341, 0, 0.6683], ["Sr", "2a", 0, 0, 0], ["Ca", "2c", 0, 0, 0.5], ["Ca", "4i", 0.3332, 0, 0.1655], ["Te", "4i", 0.1607, 0, 0.5979], ["Te", "4i", 0.1691, 0, 0.0669], ["Te", "4i", 0.4941, 0, 0.2545]], "relaxed_in": "r²SCAN+rVV10", "starting_structure": "a calculated one from the Alexandria database"}, "values": {"mean_charges_e": {"Ba": 1.39, "Sr": 1.49, "Ca": 1.49, "Te": -1.45}, "mean_basin_volumes_Å3": {"Ba": 28.4, "Sr": 21.1, "Ca": 15.3, "Te": 52.1}}, "ground_state": {"method": "r²SCAN+rVV10", "program": "our DFT code", "energy_above_hull_meV_per_atom": 24, "magnetic_order": "none"}, "run_times": {"this_property": ["Our DFT code, r²SCAN+rVV10 single point with Bader charges (12 atoms, 96 k-points): 18 s on 16 vCPUs (AMD EPYC)."]}}